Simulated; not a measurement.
{"formula": "Y3Rh2Sn3", "space_group": "P-62m", "property": "orbital make-up of the electronic states", "method": {"name": "r²SCAN, with Löwdin's projections of the states", "program": "our DFT code", "known_error": "In our tests on 61 crystals, our DFT code and VASP agreed within 0.05 eV on a centre and 1 point on a share nine times in ten, but another choice of orbitals often changes a share by 10 to 60% of itself, and typically moves a centre by 0.1 eV, or by 0.3 for an early metal's d and 0.7 for a metal's p."}, "notes": ["Our DFT code projects the states on free atoms' orbitals, made orthogonal by Löwdin's method, and our own script averages over energy, so counts and shares are approximate.", "A shell's centre is the mean energy of the middle 80% of its filled states, over all its element's atoms, and its marks are the means around their 10% and 90% points. Its count includes its share of the bonds, so a formally empty shell has one too.", "Energies are from the Fermi level, and states are counted down to −12 eV, or −17 for Y 4d, Sn 5s and Sn 5p. A shell may have gaps between its marks, so its centre is a mean and needn't be a level. Weight in a distant band can pull a mark far out, and the centre too.", "Densities of states are of both spins, and are converged to about 5%, except beside narrow peaks and in dips. Those at the Fermi level are averaged over about 0.1 eV, so beside a steep edge they take in its tail.", "The rest of the states lies in shells that aren't named, such as most elements' outer s, or in no orbital, as between the atoms. Most metals' empty p shells aren't projected on, so their neighbours' counts and shares take in part of that weight.", "The d shell of Y is wide enough to take in part of the neighbours' states, so its weight in the filled states and at the Fermi level can be too high.", "These states are calculated without spin–orbit coupling, which would split Sn 5p."], "caution": "The crystal's structure or ground state is in some doubt; see the notes after the results.", "structure": {"cell": {"a": 7.556, "c": 3.696}, "sites": [["Y", "3f", 0.4069, 0, 0], ["Rh", "2d", "1/3", "2/3", 0.5], ["Sn", "3g", 0.7465, 0, 0.5]], "relaxed_in": "r²SCAN", "starting_structure": "a calculated one from the Alexandria database"}, "values": {"filled_shells": {"Y 4d": {"electrons_per_atom": 2.1, "centre_eV": -2.37, "lower_mark_eV": -6.1, "upper_mark_eV": -0.4}, "Rh 4d": {"electrons_per_atom": 8.5, "centre_eV": -2.22, "lower_mark_eV": -3.4, "upper_mark_eV": -1.0}, "Sn 5s": {"electrons_per_atom": 1.4, "centre_eV": -7.53, "lower_mark_eV": -9.0, "upper_mark_eV": -3.5}, "Sn 5p": {"electrons_per_atom": 2.7, "centre_eV": -2.54, "lower_mark_eV": -5.0, "upper_mark_eV": -0.5}}, "states_at_the_fermi_level_per_eV_per_atom": 0.54, "mean_states_per_eV_per_atom_in_ranges_from_the_fermi_level": {"−1.5 to 0 eV": 0.74, "−0.3 to 0 eV": 0.55, "0 to 0.3 eV": 0.43, "0 to 1.5 eV": 0.45}, "shares_at_the_fermi_level_percent": {"Y 4d": 37, "Sn 5p": 31, "Rh 4d": 19, "Sn 5s": 3, "the rest": 10}, "states_at_the_fermi_level_per_eV_per_atom_of_its_element": {"Y 4d": 0.53, "Rh 4d": 0.41, "Sn 5s": 0.049, "Sn 5p": 0.44}}, "ground_state": {"method": "r²SCAN", "program": "our DFT code", "energy_above_hull_meV_per_atom": 85, "magnetic_order": "none"}, "notes_on_the_results": {"notes": ["Within 1.5 eV of the Fermi level the density of states, per eV and atom and averaged over about 0.1 eV, is highest (1.01) at −1.35 eV. Within 1.5 eV of the Fermi level it is lowest (0.38) at +0.25 eV.", "The remaining notes are on the crystal's structure and ground state.", "Another structure of this formula, one built by analogy with a form of Y₃Rh₂Si₃, in space group Cmcm, lies 80 meV per atom below the crystal."]}, "run_times": {"this_property": ["Our DFT code, r²SCAN single point with density of states (8 atoms, 360 k-points, 1,800-point k-mesh for the density of states): 2.0 min on 4 vCPUs (Intel Xeon)."]}}